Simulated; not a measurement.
{"material": "amorphous Sc₀.₉Sr₀.₁O₁.₄₅ on 4H-SiC", "family": "amorphous insulators on GaN and silicon carbide", "design": {"channel": "4H-SiC", "host": "Sc", "guest": "Sr", "share": 0.1, "nitrogen": 0}, "what": "one periodic stack of amorphous Sc₀.₉Sr₀.₁O₁.₄₅ and 4H-SiC(0001), with two interfaces", "formula": "Sc36Sr4C120H24O70Si120", "method": "Quenched from the melt with the learned potential PET-MAD, and partly relaxed in r²SCAN with the channel's inner planes held. The barriers use this stack's line-up, HSE06 edges for the channel, and dielectric-dependent PBE0 edges for the vibrating glass. The channel is two mirrored halves, whose backs are capped with hydrogen and face each other across a gap.", "check_against_measurements": {"summary": "Barriers for holes were compared with 18 photoemission values from three groups, mostly of simple oxides on GaN. A change of insulator within one group's values was 0.63 eV off, against 1.03 eV for predicting no change, but among the metal oxides alone it was hardly better than predicting no change. Barriers for electrons failed the same check (1.6 eV off, no better than no change), and oxynitrides, the interface's own dipole and the other properties are unchecked.", "properties": {"barrier for holes": {"bar": "missed, with an error in a change of 0.63 eV, where 0.5 was allowed and predicting no change gives 1.03", "least_change_taken_as_resolved": "0.65 eV"}}, "failed": {"barrier for electrons": "an error in a change of 1.63 eV, against a bar of 0.50 and 1.60 for predicting no change"}}, "known_limit": "Against 12 measured cases on GaN and SiC, ten of this method's conduction edges were within about 0.8 eV, as often high as low. MgO's was about 3 eV too low, and that of an oxide of Al and Ti 1.5 eV too high. So a change in the barrier for electrons between insulators was no better than predicting none.", "caveats": ["By our own rule, a cell is partly crystallised if its cations' strongest Bragg peak is over half a perfect crystal's. Glassy ones have 0.15 to 0.4 of it, and some lie between.", "The hybrid's gaps of these glasses can miss those of real films by about 2 eV either way. Silica's is 9.9 eV against a measured 8.9 (Afanas'ev and Stesmans, 2000), and MgO's barriers on GaN are 2.3 eV for holes and 0.1 for electrons, against a measured 1.2 and 2.8 (Supardan and colleagues, 2019)."], "quench_ps": 13.8, "partly_crystallised": false, "strongest_bragg_peak_of_the_cations": 0.385, "barriers_ev": {"electrons": 0.35, "holes": 2.425}, "r2scan_gap_at_one_k_point_ev": 1.733, "largest_force_left_ev_angstrom": 0.48, "structure_from_learned_potential": {"lattice_angstrom": [[9.228, 5.328, 0.0], [-9.228, 5.328, 0.0], [0.0, 0.0, 46.535]], "sites_fractional": [["Si", 0.0002, 0.5003, 0.5883], ["Si", 0.1698, 0.8377, 0.5893], ["Si", 0.0003, 0.005, 0.5888], ["Si", 0.1664, 0.3345, 0.5883], ["Si", 0.3339, 0.6678, 0.589], ["Si", 0.333, 0.167, 0.5896], ["Si", 0.4969, 0.4998, 0.5893], ["Si", 0.668, 0.8371, 0.5894], ["Si", 0.4991, 0.9981, 0.5886], ["Si", 0.6669, 0.3332, 0.5895], ["Si", 0.8292, 0.6654, 0.5898], ["Si", 0.8343, 0.1683, 0.588], ["C", 0.1675, 0.669, 0.5758], ["C", 0.3349, 0.0027, 0.5752], ["C", 0.1686, 0.1685, 0.5753], ["C", 0.3322, 0.5011, 0.5752], ["C", 0.5005, 0.8332, 0.5753], ["C", 0.4997, 0.3331, 0.5761], ["C", 0.665, 0.6684, 0.576], ["C", 0.8331, 0.0011, 0.575], ["C", 0.6658, 0.1666, 0.5757], ["C", 0.8325, 0.5005, 0.5755], ["C", 0.9989, 0.8343, 0.5768], ["C", 0.0004, 0.3341, 0.5747], ["Si", 0.1669, 0.6672, 0.535], ["Si", 0.3336, 0.0007, 0.5348], ["Si", 0.1672, 0.1669, 0.5348], ["Si", 0.3332, 0.5003, 0.5348], ["Si", 0.5001, 0.8331, 0.5348], ["Si", 0.4998, 0.333, 0.5352], ["Si", 0.6663, 0.6671, 0.5352], ["Si", 0.8331, 0.9999, 0.5347], ["Si", 0.6663, 0.1667, 0.5349], ["Si", 0.8329, 0.5001, 0.535], ["Si", 0.9996, 0.8332, 0.5355], ["Si", 0.0001, 0.3334, 0.5345], ["C", 0.1667, 0.5, 0.5214], ["C", 0.3333, 0.8333, 0.5214], ["C", 0.1667, 1.0, 0.5214], ["C", 0.3333, 0.3333, 0.5214], ["C", 0.5, 0.6667, 0.5214], ["C", 0.5, 0.1667, 0.5214], ["C", 0.6667, 0.5, 0.5214], ["C", 0.8333, 0.8333, 0.5214], ["C", 0.6667, 1.0, 0.5214], ["C", 0.8333, 0.3333, 0.5214], ["C", 0.0, 0.6667, 0.5214], ["C", 0.0, 0.1667, 0.5214], ["Si", 0.1667, 0.5, 0.4807], ["Si", 0.3333, 0.8333, 0.4807], ["Si", 0.1667, 1.0, 0.4807], ["Si", 0.3333, 0.3333, 0.4807], ["Si", 0.5, 0.6667, 0.4807], ["Si", 0.5, 0.1667, 0.4807], ["Si", 0.6667, 0.5, 0.4807], ["Si", 0.8333, 0.8333, 0.4807], ["Si", 0.6667, 1.0, 0.4807], ["Si", 0.8333, 0.3333, 0.4807], ["Si", 0.0, 0.6667, 0.4807], ["Si", 0.0, 0.1667, 0.4807], ["C", 0.1667, 0.6667, 0.4671], ["C", 0.3333, 0.0, 0.4671], ["C", 0.1667, 0.1667, 0.4671], ["C", 0.3333, 0.5, 0.4671], ["C", 0.5, 0.8333, 0.4671], ["C", 0.5, 0.3333, 0.4671], ["C", 0.6667, 0.6667, 0.4671], ["C", 0.8333, 0.0, 0.4671], ["C", 0.6667, 0.1667, 0.4671], ["C", 0.8333, 0.5, 0.4671], ["C", 0.0, 0.8333, 0.4671], ["C", 0.0, 0.3333, 0.4671], ["Si", 0.1667, 0.6667, 0.4266], ["Si", 0.3333, 0.0, 0.4266], ["Si", 0.1667, 0.1667, 0.4266], ["Si", 0.3333, 0.5, 0.4266], ["Si", 0.5, 0.8333, 0.4266], ["Si", 0.5, 0.3333, 0.4266], ["Si", 0.6667, 0.6667, 0.4266], ["Si", 0.8333, 0.0, 0.4266], ["Si", 0.6667, 0.1667, 0.4266], ["Si", 0.8333, 0.5, 0.4266], ["Si", 0.0, 0.8333, 0.4266], ["Si", 0.0, 0.3333, 0.4266], ["C", 1.0, 0.5, 0.4132], ["C", 0.1667, 0.8333, 0.4132], ["C", 0.0, 0.0, 0.4132], ["C", 0.1667, 0.3333, 0.4132], ["C", 0.3333, 0.6667, 0.4132], ["C", 0.3333, 0.1667, 0.4132], ["C", 0.5, 0.5, 0.4132], ["C", 0.6667, 0.8333, 0.4132], ["C", 0.5, 1.0, 0.4132], ["C", 0.6667, 0.3333, 0.4132], ["C", 0.8333, 0.6667, 0.4132], ["C", 0.8333, 0.1667, 0.4132], ["Si", 1.0, 0.5, 0.3725], ["Si", 0.1667, 0.8333, 0.3725], ["Si", 0.0, 0.0, 0.3725], ["Si", 0.1667, 0.3333, 0.3725], ["Si", 0.3333, 0.6667, 0.3725], ["Si", 0.3333, 0.1667, 0.3725], ["Si", 0.5, 0.5, 0.3725], ["Si", 0.6667, 0.8333, 0.3725], ["Si", 0.5, 1.0, 0.3725], ["Si", 0.6667, 0.3333, 0.3725], ["Si", 0.8333, 0.6667, 0.3725], ["Si", 0.8333, 0.1667, 0.3725], ["C", 0.1667, 0.6667, 0.3589], ["C", 0.3333, 0.0, 0.3589], ["C", 0.1667, 0.1667, 0.3589], ["C", 0.3333, 0.5, 0.3589], ["C", 0.5, 0.8333, 0.3589], ["C", 0.5, 0.3333, 0.3589], ["C", 0.6667, 0.6667, 0.3589], ["C", 0.8333, 0.0, 0.3589], ["C", 0.6667, 0.1667, 0.3589], ["C", 0.8333, 0.5, 0.3589], ["C", 0.0, 0.8333, 0.3589], ["C", 0.0, 0.3333, 0.3589], ["H", 0.1667, 0.6667, 0.3359], ["H", 0.3333, 0.0, 0.3359], ["H", 0.1667, 0.1667, 0.3359], ["H", 0.3333, 0.5, 0.3359], ["H", 0.5, 0.8333, 0.3359], ["H", 0.5, 0.3333, 0.3359], ["H", 0.6667, 0.6667, 0.3359], ["H", 0.8333, 0.0, 0.3359], ["H", 0.6667, 0.1667, 0.3359], ["H", 0.8333, 0.5, 0.3359], ["H", 0.0, 0.8333, 0.3359], ["H", 0.0, 0.3333, 0.3359], ["Si", 0.0024, 0.5015, 0.9999], ["Si", 0.1682, 0.8355, 0.0074], ["Si", 0.0024, 0.0057, 0.997], ["Si", 0.1644, 0.336, 0.9984], ["Si", 0.3374, 0.669, 0.9991], ["Si", 0.3356, 0.1717, 0.9995], ["Si", 0.4985, 0.498, 0.9994], ["Si", 0.6688, 0.8361, 0.9989], ["Si", 0.5011, 0.9985, 0.9989], ["Si", 0.6729, 0.3373, 0.999], ["Si", 0.8355, 0.6663, 0.9992], ["Si", 0.8326, 0.1691, 0.9977], ["C", 0.1703, 0.6686, 0.0136], ["C", 0.3354, 0.0028, 0.0132], ["C", 0.1677, 0.1702, 0.0126], ["C", 0.3333, 0.5012, 0.0129], ["C", 0.5016, 0.8336, 0.0133], ["C", 0.5038, 0.3355, 0.0134], ["C", 0.668, 0.6671, 0.0123], ["C", 0.8349, 0.002, 0.0125], ["C", 0.6655, 0.1669, 0.0128], ["C", 0.8376, 0.5033, 0.0137], ["C", 0.0006, 0.8358, 0.0126], ["C", 0.9997, 0.3349, 0.0131], ["Si", 0.1674, 0.6662, 0.0548], ["Si", 0.3346, 0.0014, 0.0547], ["Si", 0.1663, 0.1679, 0.0533], ["Si", 0.3335, 0.5, 0.0536], ["Si", 0.5011, 0.8335, 0.0538], ["Si", 0.5008, 0.3341, 0.0538], ["Si", 0.6666, 0.6665, 0.0534], ["Si", 0.8337, 0.0009, 0.0532], ["Si", 0.6668, 0.1666, 0.0534], ["Si", 0.8334, 0.4999, 0.054], ["Si", 0.9992, 0.834, 0.0544], ["Si", 0.9994, 0.3328, 0.0536], ["C", 0.1667, 0.5, 0.0675], ["C", 0.3333, 0.8333, 0.0675], ["C", 0.1667, 1.0, 0.0675], ["C", 0.3333, 0.3333, 0.0675], ["C", 0.5, 0.6667, 0.0675], ["C", 0.5, 0.1667, 0.0675], ["C", 0.6667, 0.5, 0.0675], ["C", 0.8333, 0.8333, 0.0675], ["C", 0.6667, 1.0, 0.0675], ["C", 0.8333, 0.3333, 0.0675], ["C", 0.0, 0.6667, 0.0675], ["C", 0.0, 0.1667, 0.0675], ["Si", 0.1667, 0.5, 0.1082], ["Si", 0.3333, 0.8333, 0.1082], ["Si", 0.1667, 1.0, 0.1082], ["Si", 0.3333, 0.3333, 0.1082], ["Si", 0.5, 0.6667, 0.1082], ["Si", 0.5, 0.1667, 0.1082], ["Si", 0.6667, 0.5, 0.1082], ["Si", 0.8333, 0.8333, 0.1082], ["Si", 0.6667, 1.0, 0.1082], ["Si", 0.8333, 0.3333, 0.1082], ["Si", 0.0, 0.6667, 0.1082], ["Si", 0.0, 0.1667, 0.1082], ["C", 0.1667, 0.6667, 0.1218], ["C", 0.3333, 0.0, 0.1218], ["C", 0.1667, 0.1667, 0.1218], ["C", 0.3333, 0.5, 0.1218], ["C", 0.5, 0.8333, 0.1218], ["C", 0.5, 0.3333, 0.1218], ["C", 0.6667, 0.6667, 0.1218], ["C", 0.8333, 0.0, 0.1218], ["C", 0.6667, 0.1667, 0.1218], ["C", 0.8333, 0.5, 0.1218], ["C", 0.0, 0.8333, 0.1218], ["C", 0.0, 0.3333, 0.1218], ["Si", 0.1667, 0.6667, 0.1623], ["Si", 0.3333, 0.0, 0.1623], ["Si", 0.1667, 0.1667, 0.1623], ["Si", 0.3333, 0.5, 0.1623], ["Si", 0.5, 0.8333, 0.1623], ["Si", 0.5, 0.3333, 0.1623], ["Si", 0.6667, 0.6667, 0.1623], ["Si", 0.8333, 0.0, 0.1623], ["Si", 0.6667, 0.1667, 0.1623], ["Si", 0.8333, 0.5, 0.1623], ["Si", 0.0, 0.8333, 0.1623], ["Si", 0.0, 0.3333, 0.1623], ["C", 1.0, 0.5, 0.1757], ["C", 0.1667, 0.8333, 0.1757], ["C", 0.0, 0.0, 0.1757], ["C", 0.1667, 0.3333, 0.1757], ["C", 0.3333, 0.6667, 0.1757], ["C", 0.3333, 0.1667, 0.1757], ["C", 0.5, 0.5, 0.1757], ["C", 0.6667, 0.8333, 0.1757], ["C", 0.5, 1.0, 0.1757], ["C", 0.6667, 0.3333, 0.1757], ["C", 0.8333, 0.6667, 0.1757], ["C", 0.8333, 0.1667, 0.1757], ["Si", 1.0, 0.5, 0.2164], ["Si", 0.1667, 0.8333, 0.2164], ["Si", 0.0, 0.0, 0.2164], ["Si", 0.1667, 0.3333, 0.2164], ["Si", 0.3333, 0.6667, 0.2164], ["Si", 0.3333, 0.1667, 0.2164], ["Si", 0.5, 0.5, 0.2164], ["Si", 0.6667, 0.8333, 0.2164], ["Si", 0.5, 1.0, 0.2164], ["Si", 0.6667, 0.3333, 0.2164], ["Si", 0.8333, 0.6667, 0.2164], ["Si", 0.8333, 0.1667, 0.2164], ["C", 0.1667, 0.6667, 0.23], ["C", 0.3333, 0.0, 0.23], ["C", 0.1667, 0.1667, 0.23], ["C", 0.3333, 0.5, 0.23], ["C", 0.5, 0.8333, 0.23], ["C", 0.5, 0.3333, 0.23], ["C", 0.6667, 0.6667, 0.23], ["C", 0.8333, 0.0, 0.23], ["C", 0.6667, 0.1667, 0.23], ["C", 0.8333, 0.5, 0.23], ["C", 0.0, 0.8333, 0.23], ["C", 0.0, 0.3333, 0.23], ["H", 0.1667, 0.6667, 0.253], ["H", 0.3333, 0.0, 0.253], ["H", 0.1667, 0.1667, 0.253], ["H", 0.3333, 0.5, 0.253], ["H", 0.5, 0.8333, 0.253], ["H", 0.5, 0.3333, 0.253], ["H", 0.6667, 0.6667, 0.253], ["H", 0.8333, 0.0, 0.253], ["H", 0.6667, 0.1667, 0.253], ["H", 0.8333, 0.5, 0.253], ["H", 0.0, 0.8333, 0.253], ["H", 0.0, 0.3333, 0.253], ["O", 0.4178, 0.7403, 0.7394], ["O", 0.2084, 0.9201, 0.7385], ["Sc", 0.4437, 0.4035, 0.7669], ["Sc", 0.5034, 0.6473, 0.7091], ["O", 0.7842, 0.2442, 0.7337], ["Sc", 0.1362, 0.6382, 0.8735], ["O", 0.1664, 0.3492, 0.9632], ["Sc", 0.1951, 0.2694, 0.7177], ["O", 0.2255, 0.0297, 0.8094], ["O", 0.075, 0.3486, 0.7386], ["O", 0.8667, 0.5233, 0.7426], ["Sc", 0.1085, 0.0269, 0.7742], ["O", 0.3682, 0.6765, 0.6811], ["O", 0.0011, 0.4932, 0.6232], ["O", 0.2092, 0.8653, 0.6802], ["O", 0.0192, 0.5181, 0.9652], ["O", 0.0013, 0.0289, 0.6236], ["O", 0.034, 0.4673, 0.6747], ["O", 0.4858, 0.9819, 0.9644], ["Sc", 0.0483, 0.7122, 0.7526], ["O", 0.2134, 0.343, 0.6779], ["O", 0.4793, 0.7807, 0.8539], ["O", 0.6891, 0.7057, 0.737], ["O", 0.0247, 0.0525, 0.7323], ["O", 0.2892, 0.2097, 0.7543], ["Sc", 0.2113, 0.5, 0.6544], ["O", 0.574, 0.3616, 0.7343], ["Sc", 0.1135, 0.9532, 0.7032], ["Sc", 0.7806, 0.841, 0.7764], ["Sc", 0.1773, 0.8164, 0.8182], ["O", 0.0079, 0.6255, 0.8354], ["O", 0.3479, 0.2172, 0.9081], ["O", 0.8124, 0.6515, 0.6249], ["Sc", 0.3473, 0.0036, 0.6505], ["O", 0.7349, 0.9769, 0.7456], ["O", 0.1407, 0.6286, 0.7249], ["O", 0.3134, 0.7131, 0.9045], ["Sc", 0.5034, 0.8264, 0.6516], ["Sc", 0.3232, 0.8214, 0.7102], ["O", 0.6597, 0.8294, 0.9635], ["O", 0.4855, 0.9745, 0.6795], ["Sr", 0.8474, 0.0255, 0.9316], ["Sc", 0.4434, 0.1118, 0.8111], ["O", 0.5491, 0.3033, 0.7891], ["Sc", 0.1734, 0.1829, 0.6508], ["Sc", 0.314, 0.3172, 0.9386], ["O", 0.3238, 0.1574, 0.6259], ["O", 0.3401, 0.6691, 0.6245], ["Sc", 0.0359, 0.4875, 0.8143], ["Sc", 0.4101, 0.1514, 0.7294], ["Sc", 0.2457, 0.5498, 0.7546], ["Sc", 0.6656, 0.0609, 0.7076], ["Sc", 0.9052, 0.1811, 0.7616], ["Sr", 0.5271, 0.1789, 0.9309], ["Sc", 0.8311, 0.8913, 0.713], ["Sc", 0.6448, 0.4951, 0.6482], ["Sc", 0.8385, 0.0226, 0.6515], ["O", 0.4898, 0.1252, 0.8508], ["Sc", 0.8416, 0.3334, 0.6508], ["O", 0.4016, 0.9151, 0.7985], ["Sc", 0.4329, 0.6203, 0.8855], ["O", 0.6009, 0.5712, 0.6839], ["O", 0.3329, 0.4887, 0.7869], ["O", 0.493, 0.4926, 0.624], ["O", 0.9638, 0.8101, 0.7773], ["O", 0.8393, 0.6649, 0.9639], ["O", 0.2979, 0.1493, 0.6933], ["O", 0.3313, 0.671, 0.9639], ["O", 0.9232, 0.7613, 0.7058], ["O", 0.1969, 0.5367, 0.8421], ["O", 0.3452, 0.1782, 0.9652], ["Sc", 0.8577, 0.5092, 0.9379], ["O", 0.0024, 0.0028, 0.9629], ["O", 0.6731, 0.336, 0.6251], ["O", 0.4889, 0.9825, 0.6239], ["O", 0.3648, 0.4677, 0.7309], ["O", 0.8359, 0.1727, 0.6231], ["O", 0.8738, 0.3161, 0.7888], ["O", 0.6791, 0.8833, 0.6854], ["O", 0.8296, 0.1734, 0.9635], ["O", 0.5922, 0.7791, 0.7934], ["O", 0.9968, 0.0249, 0.6769], ["Sr", 0.0041, 0.6802, 0.6572], ["O", 0.8161, 0.174, 0.6778], ["Sc", 0.4881, 0.833, 0.9357], ["Sc", 0.1763, 0.5274, 0.9346], ["O", 0.4963, 0.0236, 0.7358], ["O", 0.6736, 0.8563, 0.6251], ["O", 0.7796, 0.4558, 0.6788], ["O", 0.5667, 0.9959, 0.9071], ["O", 0.2835, 0.4493, 0.9102], ["Sc", 0.4179, 0.6285, 0.8235], ["Sc", 0.7331, 0.5528, 0.7131], ["Sc", 0.6583, 0.6348, 0.9398], ["O", 0.7063, 0.5165, 0.9159], ["O", 0.4897, 0.4894, 0.9638], ["O", 0.6957, 0.3539, 0.9645], ["O", 0.2398, 0.8434, 0.8581], ["O", 0.5924, 0.7356, 0.9125], ["Sc", 0.4532, 0.9351, 0.8707], ["O", 0.0159, 0.5259, 0.9081], ["Sr", 0.3562, 0.2654, 0.8618], ["O", 0.4567, 0.516, 0.8505], ["Sc", 0.7266, 0.3446, 0.7642], ["Sc", 0.5218, 0.8911, 0.7688], ["Sc", 0.961, 0.4279, 0.7144], ["O", 0.1419, 0.6418, 0.7835], ["O", 0.1688, 0.3359, 0.6236], ["O", 0.1854, 0.8528, 0.6241], ["O", 0.9399, 0.0491, 0.7873]]}, "structure_after_r2scan": {"lattice_angstrom": [[9.228, 5.328, 0.0], [-9.228, 5.328, 0.0], [0.0, 0.0, 46.535]], "sites_fractional": [["Si", 0.9985, 0.4971, 0.5882], ["Si", 0.1682, 0.836, 0.5896], ["Si", 0.999, 0.0023, 0.5887], ["Si", 0.1654, 0.3316, 0.5882], ["Si", 0.3315, 0.6643, 0.5889], ["Si", 0.3324, 0.1648, 0.5896], ["Si", 0.4958, 0.4978, 0.5893], ["Si", 0.6664, 0.8335, 0.5889], ["Si", 0.4979, 0.996, 0.5899], ["Si", 0.666, 0.3311, 0.5893], ["Si", 0.8278, 0.663, 0.5896], ["Si", 0.8335, 0.1656, 0.5879], ["C", 0.1658, 0.667, 0.576], ["C", 0.3348, 0.0006, 0.5758], ["C", 0.1676, 0.166, 0.5754], ["C", 0.3311, 0.4987, 0.5753], ["C", 0.4988, 0.8317, 0.5759], ["C", 0.4989, 0.3315, 0.5762], ["C", 0.6638, 0.6658, 0.5759], ["C", 0.8318, 0.9986, 0.575], ["C", 0.6642, 0.1636, 0.5762], ["C", 0.8317, 0.4985, 0.5755], ["C", 0.9978, 0.8323, 0.5769], ["C", 0.9996, 0.3316, 0.5747], ["Si", 0.1665, 0.6668, 0.5351], ["Si", 0.334, 0.0004, 0.535], ["Si", 0.1672, 0.1666, 0.5348], ["Si", 0.3329, 0.4998, 0.5348], ["Si", 0.4997, 0.8331, 0.535], ["Si", 0.4996, 0.3327, 0.5352], ["Si", 0.6661, 0.6666, 0.5351], ["Si", 0.8329, 0.9994, 0.5346], ["Si", 0.6657, 0.1659, 0.5351], ["Si", 0.8329, 0.4997, 0.535], ["Si", 0.9993, 0.8328, 0.5354], ["Si", 0.0, 0.333, 0.5345], ["C", 0.1667, 0.5, 0.5214], ["C", 0.3333, 0.8333, 0.5214], ["C", 0.1667, 1.0, 0.5214], ["C", 0.3333, 0.3333, 0.5214], ["C", 0.5, 0.6667, 0.5214], ["C", 0.5, 0.1667, 0.5214], ["C", 0.6667, 0.5, 0.5214], ["C", 0.8333, 0.8333, 0.5214], ["C", 0.6667, 1.0, 0.5214], ["C", 0.8333, 0.3333, 0.5214], ["C", 0.0, 0.6667, 0.5214], ["C", 0.0, 0.1667, 0.5214], ["Si", 0.1667, 0.5, 0.4807], ["Si", 0.3333, 0.8333, 0.4807], ["Si", 0.1667, 1.0, 0.4807], ["Si", 0.3333, 0.3333, 0.4807], ["Si", 0.5, 0.6667, 0.4807], ["Si", 0.5, 0.1667, 0.4807], ["Si", 0.6667, 0.5, 0.4807], ["Si", 0.8333, 0.8333, 0.4807], ["Si", 0.6667, 1.0, 0.4807], ["Si", 0.8333, 0.3333, 0.4807], ["Si", 0.0, 0.6667, 0.4807], ["Si", 0.0, 0.1667, 0.4807], ["C", 0.1667, 0.6667, 0.4671], ["C", 0.3333, 0.0, 0.4671], ["C", 0.1667, 0.1667, 0.4671], ["C", 0.3333, 0.5, 0.4671], ["C", 0.5, 0.8333, 0.4671], ["C", 0.5, 0.3333, 0.4671], ["C", 0.6667, 0.6667, 0.4671], ["C", 0.8333, 0.0, 0.4671], ["C", 0.6667, 0.1667, 0.4671], ["C", 0.8333, 0.5, 0.4671], ["C", 0.0, 0.8333, 0.4671], ["C", 0.0, 0.3333, 0.4671], ["Si", 0.1667, 0.6667, 0.4266], ["Si", 0.3333, 0.0, 0.4266], ["Si", 0.1667, 0.1667, 0.4266], ["Si", 0.3333, 0.5, 0.4266], ["Si", 0.5, 0.8333, 0.4266], ["Si", 0.5, 0.3333, 0.4266], ["Si", 0.6667, 0.6667, 0.4266], ["Si", 0.8333, 0.0, 0.4266], ["Si", 0.6667, 0.1667, 0.4266], ["Si", 0.8333, 0.5, 0.4266], ["Si", 0.0, 0.8333, 0.4266], ["Si", 0.0, 0.3333, 0.4266], ["C", 1.0, 0.5, 0.4132], ["C", 0.1667, 0.8333, 0.4132], ["C", 0.0, 0.0, 0.4132], ["C", 0.1667, 0.3333, 0.4132], ["C", 0.3333, 0.6667, 0.4132], ["C", 0.3333, 0.1667, 0.4132], ["C", 0.5, 0.5, 0.4132], ["C", 0.6667, 0.8333, 0.4132], ["C", 0.5, 1.0, 0.4132], ["C", 0.6667, 0.3333, 0.4132], ["C", 0.8333, 0.6667, 0.4132], ["C", 0.8333, 0.1667, 0.4132], ["Si", 1.0, 0.5, 0.3725], ["Si", 0.1667, 0.8333, 0.3725], ["Si", 0.0, 0.0, 0.3725], ["Si", 0.1667, 0.3333, 0.3725], ["Si", 0.3333, 0.6667, 0.3725], ["Si", 0.3333, 0.1667, 0.3725], ["Si", 0.5, 0.5, 0.3725], ["Si", 0.6667, 0.8333, 0.3725], ["Si", 0.5, 1.0, 0.3725], ["Si", 0.6667, 0.3333, 0.3725], ["Si", 0.8333, 0.6667, 0.3725], ["Si", 0.8333, 0.1667, 0.3725], ["C", 0.1667, 0.6667, 0.3589], ["C", 0.3333, 0.0, 0.3589], ["C", 0.1667, 0.1667, 0.3589], ["C", 0.3333, 0.5, 0.3589], ["C", 0.5, 0.8333, 0.3589], ["C", 0.5, 0.3333, 0.3589], ["C", 0.6667, 0.6667, 0.3589], ["C", 0.8333, 0.0, 0.3589], ["C", 0.6667, 0.1667, 0.3589], ["C", 0.8333, 0.5, 0.3589], ["C", 0.0, 0.8333, 0.3589], ["C", 0.0, 0.3333, 0.3589], ["H", 0.1667, 0.6667, 0.3359], ["H", 0.3333, 0.0, 0.3359], ["H", 0.1667, 0.1667, 0.3359], ["H", 0.3333, 0.5, 0.3359], ["H", 0.5, 0.8333, 0.3359], ["H", 0.5, 0.3333, 0.3359], ["H", 0.6667, 0.6667, 0.3359], ["H", 0.8333, 0.0, 0.3359], ["H", 0.6667, 0.1667, 0.3359], ["H", 0.8333, 0.5, 0.3359], ["H", 0.0, 0.8333, 0.3359], ["H", 0.0, 0.3333, 0.3359], ["Si", 0.0008, 0.5001, 0.0003], ["Si", 0.1669, 0.8341, 0.0074], ["Si", 0.0009, 0.0035, 0.9974], ["Si", 0.1637, 0.3341, 0.9986], ["Si", 0.3355, 0.6671, 0.9995], ["Si", 0.3333, 0.1692, 0.9996], ["Si", 0.4969, 0.496, 0.9995], ["Si", 0.6672, 0.834, 0.9991], ["Si", 0.4992, 0.9955, 0.9996], ["Si", 0.6714, 0.3357, 0.9995], ["Si", 0.8344, 0.6648, 0.9994], ["Si", 0.8311, 0.1674, 0.9979], ["C", 0.1688, 0.6673, 0.0137], ["C", 0.3341, 0.0013, 0.0134], ["C", 0.1663, 0.1682, 0.0127], ["C", 0.3324, 0.4997, 0.0129], ["C", 0.5004, 0.8315, 0.0136], ["C", 0.5021, 0.3336, 0.0133], ["C", 0.6667, 0.6654, 0.0122], ["C", 0.8335, 0.0005, 0.0125], ["C", 0.6642, 0.1653, 0.0129], ["C", 0.8362, 0.5019, 0.0139], ["C", 0.9992, 0.8342, 0.0127], ["C", 0.9988, 0.3333, 0.0131], ["Si", 0.1671, 0.6662, 0.0548], ["Si", 0.3341, 0.001, 0.0547], ["Si", 0.1661, 0.1675, 0.0533], ["Si", 0.3334, 0.4998, 0.0536], ["Si", 0.5008, 0.833, 0.0539], ["Si", 0.5004, 0.3337, 0.0537], ["Si", 0.6663, 0.666, 0.0534], ["Si", 0.8334, 0.0007, 0.0531], ["Si", 0.6665, 0.1662, 0.0534], ["Si", 0.8333, 0.4997, 0.054], ["Si", 0.9991, 0.8336, 0.0544], ["Si", 0.9992, 0.3324, 0.0535], ["C", 0.1667, 0.5, 0.0675], ["C", 0.3333, 0.8333, 0.0675], ["C", 0.1667, 1.0, 0.0675], ["C", 0.3333, 0.3333, 0.0675], ["C", 0.5, 0.6667, 0.0675], ["C", 0.5, 0.1667, 0.0675], ["C", 0.6667, 0.5, 0.0675], ["C", 0.8333, 0.8333, 0.0675], ["C", 0.6667, 1.0, 0.0675], ["C", 0.8333, 0.3333, 0.0675], ["C", 0.0, 0.6667, 0.0675], ["C", 0.0, 0.1667, 0.0675], ["Si", 0.1667, 0.5, 0.1082], ["Si", 0.3333, 0.8333, 0.1082], ["Si", 0.1667, 1.0, 0.1082], ["Si", 0.3333, 0.3333, 0.1082], ["Si", 0.5, 0.6667, 0.1082], ["Si", 0.5, 0.1667, 0.1082], ["Si", 0.6667, 0.5, 0.1082], ["Si", 0.8333, 0.8333, 0.1082], ["Si", 0.6667, 1.0, 0.1082], ["Si", 0.8333, 0.3333, 0.1082], ["Si", 0.0, 0.6667, 0.1082], ["Si", 0.0, 0.1667, 0.1082], ["C", 0.1667, 0.6667, 0.1218], ["C", 0.3333, 0.0, 0.1218], ["C", 0.1667, 0.1667, 0.1218], ["C", 0.3333, 0.5, 0.1218], ["C", 0.5, 0.8333, 0.1218], ["C", 0.5, 0.3333, 0.1218], ["C", 0.6667, 0.6667, 0.1218], ["C", 0.8333, 0.0, 0.1218], ["C", 0.6667, 0.1667, 0.1218], ["C", 0.8333, 0.5, 0.1218], ["C", 0.0, 0.8333, 0.1218], ["C", 0.0, 0.3333, 0.1218], ["Si", 0.1667, 0.6667, 0.1623], ["Si", 0.3333, 0.0, 0.1623], ["Si", 0.1667, 0.1667, 0.1623], ["Si", 0.3333, 0.5, 0.1623], ["Si", 0.5, 0.8333, 0.1623], ["Si", 0.5, 0.3333, 0.1623], ["Si", 0.6667, 0.6667, 0.1623], ["Si", 0.8333, 0.0, 0.1623], ["Si", 0.6667, 0.1667, 0.1623], ["Si", 0.8333, 0.5, 0.1623], ["Si", 0.0, 0.8333, 0.1623], ["Si", 0.0, 0.3333, 0.1623], ["C", 1.0, 0.5, 0.1757], ["C", 0.1667, 0.8333, 0.1757], ["C", 0.0, 0.0, 0.1757], ["C", 0.1667, 0.3333, 0.1757], ["C", 0.3333, 0.6667, 0.1757], ["C", 0.3333, 0.1667, 0.1757], ["C", 0.5, 0.5, 0.1757], ["C", 0.6667, 0.8333, 0.1757], ["C", 0.5, 1.0, 0.1757], ["C", 0.6667, 0.3333, 0.1757], ["C", 0.8333, 0.6667, 0.1757], ["C", 0.8333, 0.1667, 0.1757], ["Si", 1.0, 0.5, 0.2164], ["Si", 0.1667, 0.8333, 0.2164], ["Si", 0.0, 0.0, 0.2164], ["Si", 0.1667, 0.3333, 0.2164], ["Si", 0.3333, 0.6667, 0.2164], ["Si", 0.3333, 0.1667, 0.2164], ["Si", 0.5, 0.5, 0.2164], ["Si", 0.6667, 0.8333, 0.2164], ["Si", 0.5, 1.0, 0.2164], ["Si", 0.6667, 0.3333, 0.2164], ["Si", 0.8333, 0.6667, 0.2164], ["Si", 0.8333, 0.1667, 0.2164], ["C", 0.1667, 0.6667, 0.23], ["C", 0.3333, 0.0, 0.23], ["C", 0.1667, 0.1667, 0.23], ["C", 0.3333, 0.5, 0.23], ["C", 0.5, 0.8333, 0.23], ["C", 0.5, 0.3333, 0.23], ["C", 0.6667, 0.6667, 0.23], ["C", 0.8333, 0.0, 0.23], ["C", 0.6667, 0.1667, 0.23], ["C", 0.8333, 0.5, 0.23], ["C", 0.0, 0.8333, 0.23], ["C", 0.0, 0.3333, 0.23], ["H", 0.1667, 0.6667, 0.253], ["H", 0.3333, 0.0, 0.253], ["H", 0.1667, 0.1667, 0.253], ["H", 0.3333, 0.5, 0.253], ["H", 0.5, 0.8333, 0.253], ["H", 0.5, 0.3333, 0.253], ["H", 0.6667, 0.6667, 0.253], ["H", 0.8333, 0.0, 0.253], ["H", 0.6667, 0.1667, 0.253], ["H", 0.8333, 0.5, 0.253], ["H", 0.0, 0.8333, 0.253], ["H", 0.0, 0.3333, 0.253], ["O", 0.4185, 0.7415, 0.7391], ["O", 0.221, 0.9044, 0.7358], ["Sc", 0.4452, 0.3881, 0.7663], ["Sc", 0.5057, 0.6404, 0.7092], ["O", 0.794, 0.2293, 0.7323], ["Sc", 0.1286, 0.6255, 0.8735], ["O", 0.1671, 0.3461, 0.9634], ["Sc", 0.1978, 0.2581, 0.7179], ["O", 0.2265, 0.0031, 0.8055], ["O", 0.0785, 0.3334, 0.74], ["O", 0.8584, 0.4975, 0.7424], ["Sc", 0.1083, 0.0114, 0.7729], ["O", 0.3665, 0.6684, 0.6805], ["O", 0.9972, 0.4858, 0.6232], ["O", 0.203, 0.8437, 0.6786], ["O", 0.0161, 0.5168, 0.9655], ["O", 0.9993, 0.0239, 0.6236], ["O", 0.0293, 0.4521, 0.6743], ["O", 0.4818, 0.9739, 0.9651], ["Sc", 0.0366, 0.6889, 0.7514], ["O", 0.2028, 0.3274, 0.6783], ["O", 0.4766, 0.7739, 0.8544], ["O", 0.6868, 0.6908, 0.7366], ["O", 0.0279, 0.0355, 0.7311], ["O", 0.2928, 0.1921, 0.7521], ["Sc", 0.2069, 0.4875, 0.654], ["O", 0.5681, 0.3425, 0.7332], ["Sc", 0.1115, 0.9362, 0.7022], ["Sc", 0.7806, 0.827, 0.7753], ["Sc", 0.1759, 0.7958, 0.8179], ["O", 0.9962, 0.6055, 0.8353], ["O", 0.3786, 0.2378, 0.9071], ["O", 0.8091, 0.6475, 0.6248], ["Sc", 0.3417, 0.0019, 0.652], ["O", 0.738, 0.962, 0.745], ["O", 0.135, 0.6066, 0.7246], ["O", 0.3065, 0.7055, 0.9043], ["Sc", 0.4988, 0.8142, 0.6502], ["Sc", 0.3032, 0.7882, 0.7083], ["O", 0.6572, 0.8249, 0.9636], ["O", 0.4754, 0.9905, 0.6901], ["Sr", 0.8453, 0.0219, 0.9322], ["Sc", 0.4417, 0.0888, 0.8058], ["O", 0.5479, 0.3049, 0.7907], ["Sc", 0.1696, 0.1713, 0.6505], ["Sc", 0.3173, 0.3153, 0.9381], ["O", 0.3242, 0.1548, 0.626], ["O", 0.3368, 0.6629, 0.6246], ["Sc", 0.0252, 0.4696, 0.8142], ["Sc", 0.413, 0.1272, 0.7277], ["Sc", 0.2472, 0.5377, 0.7551], ["Sc", 0.67, 0.0497, 0.7087], ["Sc", 0.9043, 0.168, 0.7622], ["Sr", 0.525, 0.1685, 0.9337], ["Sc", 0.8314, 0.8768, 0.712], ["Sc", 0.6419, 0.4889, 0.6476], ["Sc", 0.8333, 0.0101, 0.6509], ["O", 0.4984, 0.1073, 0.8452], ["Sc", 0.8365, 0.3225, 0.6503], ["O", 0.3885, 0.8733, 0.8007], ["Sc", 0.426, 0.6131, 0.8859], ["O", 0.6009, 0.5627, 0.684], ["O", 0.3404, 0.4828, 0.7863], ["O", 0.4912, 0.4918, 0.6241], ["O", 0.9618, 0.7951, 0.7751], ["O", 0.836, 0.6608, 0.9639], ["O", 0.2899, 0.1282, 0.6891], ["O", 0.328, 0.6672, 0.9641], ["O", 0.9251, 0.7429, 0.7076], ["O", 0.1948, 0.5331, 0.8407], ["O", 0.3402, 0.1736, 0.9652], ["Sc", 0.8537, 0.5045, 0.9383], ["O", 0.9993, 0.9987, 0.9632], ["O", 0.671, 0.3316, 0.625], ["O", 0.4879, 0.9792, 0.6263], ["O", 0.3654, 0.4592, 0.7303], ["O", 0.8349, 0.1655, 0.6231], ["O", 0.8611, 0.2918, 0.7889], ["O", 0.6698, 0.8703, 0.6855], ["O", 0.8255, 0.1697, 0.9636], ["O", 0.5988, 0.7731, 0.7941], ["O", 0.9824, 0.9971, 0.6768], ["Sr", 0.9975, 0.6678, 0.6558], ["O", 0.8073, 0.1569, 0.6773], ["Sc", 0.4828, 0.8263, 0.936], ["Sc", 0.1716, 0.5204, 0.9355], ["O", 0.5347, 0.0765, 0.7549], ["O", 0.6685, 0.8471, 0.625], ["O", 0.7751, 0.4434, 0.6782], ["O", 0.5554, 0.9887, 0.9068], ["O", 0.2799, 0.4467, 0.9113], ["Sc", 0.4168, 0.6251, 0.8236], ["Sc", 0.7292, 0.5339, 0.713], ["Sc", 0.6564, 0.6322, 0.94], ["O", 0.7035, 0.513, 0.915], ["O", 0.4888, 0.4865, 0.9638], ["O", 0.6941, 0.3524, 0.9649], ["O", 0.2304, 0.8303, 0.8582], ["O", 0.5851, 0.7283, 0.9129], ["Sc", 0.4453, 0.925, 0.8701], ["O", 0.0095, 0.5163, 0.9083], ["Sr", 0.4871, 0.3208, 0.8643], ["O", 0.4618, 0.5184, 0.8507], ["Sc", 0.7057, 0.3067, 0.7631], ["Sc", 0.5227, 0.8814, 0.7709], ["Sc", 0.9599, 0.4094, 0.7143], ["O", 0.1286, 0.6172, 0.7825], ["O", 0.1679, 0.3291, 0.6237], ["O", 0.1823, 0.8523, 0.6245], ["O", 0.9426, 0.0348, 0.7866]]}, "definitions": "The barrier for holes is the channel's valence edge less the insulator's, and that for electrons is the insulator's conduction edge less the channel's. By our own rule, the glass's valence edge passes over one filled level for every 20 anions, which in oxides usually puts it 0.2 to 0.7 eV under the highest, and with nitrogen can put it further. Its conduction edge passes over up to as many empty levels that are spread over fewer than ten atoms.", "run_times": ["r²SCAN and HSE06 on the channel's crystal (8 atoms): 8 s on 16 vCPUs (Intel Xeon).", "melt, quench and vibrations of the glass with PET-MAD, 6 runs (103 atoms): 1,212 to 1,484 s each on 4 vCPUs (Intel Xeon).", "r²SCAN relaxation of the glass in the DFT code, 6 runs (103 atoms): 167 to 566 s each on 16 vCPUs (AMD EPYC, Intel Xeon).", "levels of the glass in the DFT code, once with HSE06 and twice with dielectric-dependent PBE0, 6 runs (103 atoms): 235 to 528 s each on 16 vCPUs (AMD EPYC, Intel Xeon).", "melt and quench of the insulator on the channel with PET-MAD, 10 runs (278 atoms): 946 to 2,512 s each on 16 vCPUs (AMD EPYC, Intel Xeon).", "r²SCAN relaxation of the stack in the DFT code, 10 runs (374 atoms): 227 to 465 s each on 16 vCPUs (AMD EPYC, Intel Xeon)."]}